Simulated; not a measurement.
{"formula": "Sc4SiC2Bi", "space_group": "P-6m2", "property": "Bader charges", "method": {"name": "r²SCAN, with Bader's analysis of the density", "program": "our DFT code", "known_error": "In our tests on over 100 crystals, our DFT code's and VASP's mean charges of an element differed by 0.01 e in the median, and by about 0.3 e at most, in perchlorates, where our DFT code's match a calculation with all the electrons."}, "notes": ["A Bader charge is not an oxidation state: in a salt it's usually smaller, and in an alloy it also counts how the atoms share the space.", "Our own script averages the atoms' charges, and gives any maximum of the density on a bond between two like atoms of a non-metal or metalloid to those atoms.", "Electrons between the atoms, as in an electride, count as an atom's unless the density has a maximum there.", "The values leave out spin–orbit coupling."], "structure": {"cell": {"a": 3.39, "c": 14.165}, "sites": [["Sc", "2g", 0, 0, 0.32], ["Sc", "2h", "1/3", "2/3", 0.1491], ["Si", "1a", 0, 0, 0], ["C", "2i", "2/3", "1/3", 0.2408], ["Bi", "1d", "1/3", "2/3", 0.5]], "relaxed_in": "r²SCAN", "starting_structure": "a calculated one from the Open Quantum Materials Database"}, "values": {"mean_charges_e": {"Sc": 1.66, "Si": -1.3, "C": -2.22, "Bi": -0.89}, "mean_basin_volumes_Å3": {"Sc": 10.7, "Si": 28.3, "C": 18.2, "Bi": 33.5}}, "ground_state": {"method": "r²SCAN", "program": "our DFT code", "energy_above_hull_meV_per_atom": 47, "magnetic_order": "none"}, "run_times": {"this_property": ["Our DFT code, r²SCAN single point with Bader charges (8 atoms, 900 k-points): 23 s on 4 vCPUs (AMD EPYC)."]}}